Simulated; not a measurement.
{"formula": "CuTaO3", "space_group": "Pnma", "property": "Seebeck coefficient against doping and temperature", "of": {"carriers": "electrons"}, "method": {"name": "Boltzmann equation at a constant relaxation time, on r²SCAN's bands with spin–orbit coupling", "program": "The DFT code and BoltzTraP2 26.3.1", "known_error": "In our tests on 18 doped crystals with gaps under 1 eV in r²SCAN, it missed 76 measured coefficients by 24 μV/K in the median, and nine in ten by under 100."}, "notes": ["BoltzTraP2 interpolated the bands from 308 k-points that symmetry leaves distinct, and misses further points near the edges by about 1 meV.", "Each mass is that of one parabolic band with as many electrons and the same conductivity or Seebeck coefficient. Those are of the electrons alone, and count the undoped crystal's own among them.", "The values without an axis are for grains of all orientations side by side.", "While one sign of carrier conducts, the coefficient depends on how the relaxation time changes with energy, and not on its length. The second set of values has scattering in proportion to the density of states, which in doped crystals missed measurements by more, nearly always falling short, and sometimes had the wrong sign.", "Doping only moves the Fermi level in the static crystal's bands, which is crude at 10²¹ per cm³. Phonon drag and polarons are left out, and whether the crystal can be so doped or so heated isn't calculated.", "The remaining notes are on the crystal's structure and ground state.", "r²SCAN binds monovalent Cu in oxides too weakly against divalent Cu and the metal, by about 0.1 eV for each Cu atom in our test against measurement. So it makes Cu₂O unstable against CuO and Cu, though the real one is stable.", "r²SCAN puts Cu's and Ag's filled d levels too high, so such a compound's gap is typically 0.8 to 1.5 eV too narrow, and can close.", "With spin–orbit coupling a gap in r²SCAN is usually too narrow, so it needn't be nearer the real one than the gap without."], "caution": "Some of these results are doubtful; see the notes after them.", "values": {"net_doping_per_cm3": [1e+18, 1e+19, 1e+20, 1e+21], "seebeck_coefficient_microvolt_per_K": {"300 K": [-559, -369, -217, -87], "600 K": [-702, -509, -317, -140], "900 K": [-551, -530, -365, -176]}, "seebeck_coefficient_with_scattering_by_density_of_states_microvolt_per_K": {"300 K": [-412, -221, -78, -62], "600 K": [-572, -378, -202, -105], "900 K": [-511, -454, -284, -139]}, "seebeck_coefficient_by_axis_microvolt_per_K": {"a": {"300 K": [-542, -352, -203, -89], "600 K": [-696, -503, -312, -142], "900 K": [-570, -534, -364, -177]}, "b": {"300 K": [-623, -431, -255, -85], "600 K": [-717, -526, -329, -138], "900 K": [-522, -526, -368, -173]}, "c": {"300 K": [-544, -354, -206, -87], "600 K": [-696, -503, -312, -141], "900 K": [-555, -530, -363, -176]}}, "conductivity_over_relaxation_time_1e18_per_ohm_m_s": {"300 K": [0.038, 0.38, 3.7, 35], "600 K": [0.037, 0.36, 3.5, 34], "900 K": [0.21, 0.43, 3.4, 33]}, "conductivity_over_relaxation_time_by_axis_1e18_per_ohm_m_s": {"a": {"300 K": [0.054, 0.53, 4.8, 42], "600 K": [0.046, 0.45, 4.4, 41], "900 K": [0.26, 0.52, 4.2, 40]}, "b": {"300 K": [0.023, 0.24, 2.8, 33], "600 K": [0.031, 0.3, 3.1, 31], "900 K": [0.19, 0.38, 3.0, 29]}, "c": {"300 K": [0.038, 0.38, 3.5, 31], "600 K": [0.033, 0.32, 3.2, 30], "900 K": [0.19, 0.38, 3.0, 29]}}, "undoped_seebeck_coefficient_microvolt_per_K": {"600 K": -749, "900 K": -549}, "undoped_seebeck_coefficient_with_scattering_by_density_of_states_microvolt_per_K": {"600 K": -724, "900 K": -518}, "undoped_seebeck_coefficient_by_axis_microvolt_per_K": {"a": {"600 K": -782, "900 K": -572}, "b": {"600 K": -700, "900 K": -514}, "c": {"600 K": -751, "900 K": -554}}, "undoped_conductivity_over_relaxation_time_1e18_per_ohm_m_s": {"600 K": 0.0062, "900 K": 0.2}, "undoped_conductivity_over_relaxation_time_by_axis_1e18_per_ohm_m_s": {"a": {"600 K": 0.0076, "900 K": 0.24}, "b": {"600 K": 0.0053, "900 K": 0.18}, "c": {"600 K": 0.0056, "900 K": 0.17}}, "undoped_carriers_of_each_sign_per_cm3": {"600 K": 1.6e+17, "900 K": 5.5e+18}, "fermi_level_above_the_conduction_band_bottom_eV": {"300 K": [-0.08, -0.02, 0.05, 0.17], "600 K": [-0.25, -0.13, -0.01, 0.15], "900 K": [-0.31, -0.26, -0.09, 0.12]}, "conductivity_mass_in_electron_masses": {"300 K": [0.73, 0.74, 0.76, 0.8], "600 K": [0.79, 0.79, 0.8, 0.83], "900 K": [0.83, 0.83, 0.83, 0.86]}, "seebeck_mass_in_electron_masses": {"300 K": [1.7, 1.8, 2.4, 3.1], "600 K": [2.6, 2.6, 2.7, 2.8], "900 K": [2.6, 2.6, 2.6, 2.6]}, "highest_power_factor_over_relaxation_time_1e10_W_per_m_K2_s": {"300 K": 29, "600 K": 67, "900 K": 100}, "doping_at_that_power_factor_per_cm3": {"300 K": 6e+20, "600 K": 9e+20, "900 K": 1e+21}, "seebeck_coefficient_at_that_power_factor_microvolt_per_K": {"300 K": -117, "600 K": -152, "900 K": -176}, "gap_of_these_bands_eV": 0.86}, "structure": {"cell": {"a": 5.602, "b": 7.701, "c": 5.2}, "sites": [["Cu", "4c", 0.07, 0.25, 0.4795], ["Ta", "4a", 0, 0, 0], ["O", "4c", 0.0209, 0.25, 0.1073], ["O", "8d", 0.2028, 0.0545, 0.6965]], "relaxed_in": "r²SCAN", "starting_structure": "a calculated one from the Open Quantum Materials Database"}, "ground_state": {"method": "r²SCAN", "program": "dft", "energy_above_hull_meV_per_atom": 102, "magnetic_order": "none"}, "notes_on_the_results": {"notes": ["The undoped crystal's own electrons and holes change the coefficient by 10 μV/K or more up to 10¹⁹ per cm³ at 900 K, and the second set's often at heavier doping and lower temperature too. Those values hang on the gap, and on giving electrons and holes the same relaxation time. r²SCAN usually makes a gap too narrow. HSE06 gives these bands a gap of 2.03 eV.", "The bands have a gap of 0.86 eV, against a gap of 0.97 eV without spin–orbit coupling.", "Within 0.3 eV of their bottom, the conduction bands have minima at Γ (one valley), at the zone-boundary point k = (0.5, 0, 0.5) (one valley, shared by 2 bands, 0.07 eV higher), at Γ (one valley, 0.08 eV higher) and at Γ (one valley, 0.17 eV higher). Here k is in the reciprocal axes of the conventional cell. Valleys with a barrier of under 15 meV between them count as one.", "The undoped values hang on the gap, and the coefficient above all on the assumption that electrons and holes have the same relaxation time. At 300 K the gap is too wide for the sums to give them.", "The highest power factor is sought among the dopings of 10¹⁷ to 10²¹ per cm³ that give the coefficient the carriers' own sign, and leave the Fermi level within 0.5 eV of the gap. At 900 K it is still rising at one of those limits.", "The remaining notes are on the crystal's structure and ground state.", "Another structure of this formula, one from the Materials Project in space group C2/m, lies 60 meV per atom below the crystal."]}, "run_times": {"this_property": ["r²SCAN+SOC single point with band energies, 3 runs (20 atoms, 90 k-points): from 21 s (bands at 42 k-points) to 51 s (bands at 154 k-points) on 16 vCPUs (AMD EPYC), summing to 1.9 min.", "BoltzTraP2, band interpolation and Boltzmann transport (20 atoms, 25 bands, 308 irreducible k-points): 9 s on 4 vCPUs (AMD EPYC).", "BoltzTraP2, band interpolation and search for valleys (20 atoms, 25 bands, 308 irreducible k-points): 3 s on 4 vCPUs (AMD EPYC).", "Together these used 31 vCPU-minutes."]}}